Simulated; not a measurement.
{"formula": "BaAl2Si2", "space_group": "I4/mmm", "property": "optical response and colour of a metal", "method": {"name": "r²SCAN", "program": "dft", "known_error": "In our tests on 21 metals, its reflectance near 633 nm missed the measured one by 4 percentage points in the median, but by 19 to 28 in copper, TiN and AuAl₂, and in an earlier test by 38 in VN."}, "notes": ["The spectrum is that of independent particles, without local fields or spin–orbit coupling. The free electrons' damping isn't calculated, but taken as 0.1 eV. The transitions between bands are smeared by 0.1 eV, and their lifetimes, which would smooth peaks and dips, are left out.", "A reflectance is a flat surface's at normal incidence, and the colour is that of its mirror reflection in daylight. They and ε are means over polarisations. The film is free-standing and has that mean ε, and the sunlight is AM1.5G. The sphere is far smaller than the wavelength, and a value for a range is a mean over photon energy.", "The lowest plasmon is taken as the first energy at which ε₁ rises through zero with an ε₂ under 2, or under 5 if that zero is sharp. The strongest peak of energy loss can lie far higher. Over 8 eV ε₁ often grazes zero, so the plasmon can be many eV wide, and another zero could have counted. Its energy hasn't been tested against measurement.", "The remaining notes are on the crystal's structure and ground state.", "A real form can lie above another if it is made at high pressure or temperature. DFT can also misrank two forms, as r²SCAN puts rutile above anatase, and hcp Co above bcc."], "structure": {"cell": {"a": 4.15, "c": 13.359}, "sites": [["Ba", "2a", 0, 0, 0], ["Al", "4d", 0, 0.5, 0.25], ["Si", "4e", 0, 0, 0.3596]], "relaxed_in": "r²SCAN", "starting_structure": "a calculated one from the Materials Project"}, "values": {"unscreened_plasma_energy_of_free_electrons_eV": 2.93, "least_unscreened_plasma_energy_over_polarisations_eV": 2.73, "polarisation_of_plasmon_and_onset": "none, as they are those of the mean ε", "lowest_plasmon_eV": 12.57, "interband_onset_eV": null, "reflectance_percent": {"450 nm": 51, "550 nm": 47, "633 nm": 43, "650 nm": 42}, "permittivity_at_633_nm": {"ε1": 18, "ε2": 11}, "interband_ε2": {"0.5 eV": 13, "0.75 eV": 11, "1 eV": 9.1, "1.25 eV": 8.0, "1.5 eV": 7.4, "2 eV": 12, "3 eV": 26, "5 eV": 8.4}, "colour_CIELAB": {"L*": 74, "a*": 0, "b*": -5, "C*": 5}, "sunlight_absorbed_by_an_opaque_piece_percent": 57, "daylight_through_a_10_nm_film_percent": 25, "width_of_hyperbolic_range_eV": 0.0, "absorption_of_a_small_sphere_in_water_um2_per_um3": {"400 to 700 nm": 6.6, "700 to 1350 nm": 4.4}, "mean_interband_ε2_from_800_to_2500_nm": 9.6}, "ground_state": {"method": "r²SCAN", "program": "dft", "energy_above_hull_meV_per_atom": 12, "magnetic_order": "none"}, "notes_on_the_results": {"notes": ["The free electrons' plasma energy is 2.93 eV (3.0 across c and 2.7 along c). The mean ε₁ first rises through zero at 0.71 eV, but with an ε₂ of 14 that is too damped to count as a plasmon. The lowest zero that is sharp, or has little loss, is the plasmon at 12.57 eV.", "Up to 8 eV, the mean ε₂ of the transitions between bands has a local peak of 26 at 3.1 eV. It is already over 1 at 0.3 eV, the lowest energy that is looked at, so no onset is given. A clear window, in which it stays under 1 just above the plasmon, is looked for only where the plasmon lies under 5 eV.", "At 633 nm, depending on the polarisation, it reflects 41% across c and 48% along c, a contrast of 8 points by the unrounded values.", "Between 0.5 and 5 eV, a small sphere of it in water absorbs with its most prominent peak at 0.94 eV, where its cross-section for each volume is 5.5 μm² per μm³ and ε is 2.8 + 11i for the polarisation that absorbs most. By 5 eV that cross-section has risen further, to 46. The sphere's plasmon needs ε₁ near −3.5 and a small ε₂.", "From 3.57 eV to 4.29 eV, ε₁ is negative for one polarisation and positive for another, and that is the widest of several such stretches. But to count as hyperbolic it has to be larger in size than ε₂ in both, and no such range is 0.05 eV wide. Within that stretch it comes nearest at 4.16 eV, where ε is −13 + 16i across c and 3.1 + 14i along c.", "The remaining notes are on the crystal's structure and ground state.", "The crystal lies 12 meV per atom above another structure of this formula, a measured one (COD 4308097) in space group Pnma."]}, "run_times": {"this_property": ["r²SCAN single point with independent-particle optics (5 atoms, 512 k-points, 38 empty bands): 2.3 min on 4 vCPUs (AMD EPYC)."]}}